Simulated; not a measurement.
{"formula": "Ba2Mn2S5", "space_group": "C2/m", "property": "relaxed structure and formation energy", "method": {"name": "r²SCAN", "program": "dft", "known_error": "On compounds other than oxides and halides in our tests, it missed measured formation enthalpies by 0.06 eV per atom and volumes by 1.6% on average. Its competing phases and elements may have used any of our builds. Put on one zero, their energies agreed within 0.13 meV per atom in nine of ten, but about one magnetic run in fifty ended in another state."}, "notes": ["A learned potential took the relaxation's first steps, and DFT finished it. No distortion of lower symmetry was looked for, except any that an order of spins or orbitals brings, so the crystal may be unstable against one.", "The hull is built from a list of measured and predicted phases of these elements, in the same method. Most of those were relaxed by a learned potential and then loosely by DFT, which in a few left the potential's cell as it was.", "In our tests the cohesive energies of 22 transition metals missed by 0.4 eV per atom on average, and a compound carries its elements' errors in proportion.", "A label such as S1 counts that element's sites, in the structure's order.", "The formation energy is relative to bcc Ba, antiferromagnetic δ-Mn (lower in r²SCAN than its usual form) and orthorhombic S₈.", "Our list of phases has no other structure of this formula, so none was compared.", "Its gap is called direct or indirect in the zone of the magnetic cell, which is twice as large as the crystal's primitive cell and folds its bands.", "r²SCAN can choose the wrong magnetic order, or give one to a crystal that really has none."], "caution": "Some of these results are doubtful; see the notes after them.", "values": {"formation_energy_eV_per_atom": -1.545, "energy_above_hull_meV_per_atom": 85, "cohesive_energy_eV_per_atom": 4.36, "band_gap_eV": 0.57, "gap_is_direct": false, "least_direct_gap_eV": 0.58, "density_g_per_cm3": 4.12, "volume_Å3_per_atom": 24.37, "magnetic_order": "antiferromagnetic", "kind_of_order_is_decided_in_this_method": true, "net_moment_μB_per_formula_unit": 0.0, "dimensions_of_bonding": 3, "is_polar": false, "nearest_neighbours_Å": {"Mn–S": 2.28, "Ba–S": 3.26}, "neighbours": {"Ba": "8 S at 3.26 to 3.32 Å [distorted BaS₈ cube]", "Mn": "5 S at 2.28 to 2.40 Å [MnS₅ trigonal bipyramid]", "S1": "2 Mn at 2.39 Å (180° apart) and 4 Ba at 3.31 Å", "S2": "1 Mn at 2.28 Å and 4 Ba (2 at 3.26 and 2 at 3.27 Å)", "S3": "3 Mn (1 at 2.38 and 2 at 2.40 Å) and 2 Ba at 3.32 Å"}, "shortest_distances_of_other_pairs_Å": {"Mn–Mn": 3.53, "Ba–Mn": 3.78, "Ba–Ba": 3.95}, "lowest_mixture_of_other_formulas": [{"formula": "BaMnS3", "space_group": "Pnma", "share_of_atoms": 0.556, "formation_energy_eV_per_atom": -1.486, "structure_is_from": "OQMD"}, {"formula": "BaMnS2", "space_group": "Pnma", "share_of_atoms": 0.444, "formation_energy_eV_per_atom": -1.811, "structure_is_from": "the Materials Project"}], "energy_above_that_mixture_meV_per_atom": 85}, "structure": {"cell": {"a": 13.13, "b": 4.15, "c": 8.069, "beta": 93.79}, "sites": [["Ba", "4i", 0.42, 0, 0.6992], ["Mn", "4i", 0.1629, 0, 0.884], ["S", "2a", 0, 0, 0], ["S", "4i", 0.102, 0, 0.6133], ["S", "4i", 0.2495, 0, 0.1524]], "relaxed_in": "r²SCAN", "before_relaxation": {"source": "a calculated one from the Alexandria database", "space_group": "C2/m", "cell": {"a": 13.183, "b": 4.199, "c": 8.073, "beta": 93.79}, "sites": [["Ba", "4i", 0.4201, 0, 0.7029], ["Mn", "4i", 0.1633, 0, 0.8805], ["S", "2a", 0, 0, 0], ["S", "4i", 0.1022, 0, 0.6121], ["S", "4i", 0.2507, 0, 0.1498]]}}, "notes_on_the_results": {"notes": ["Through its 8 S, Ba shares faces with 3 Ba, edges with 3 Ba and 5 Mn, and corners with 2 Ba and 4 Mn. Through its 5 S, Mn shares edges with 5 Ba and 2 Mn, and corners with 4 Ba and 3 Mn (Mn–S–Mn 120 to 180°).", "Without a U, the gap in r²SCAN of a compound with moments on an open d shell can be several times too narrow."]}, "run_times": {"relaxation_and_ground_state": ["The learned potential PET-OMat, first guess at the structure, which DFT may not use (9 atoms): 7 s on 4 vCPUs (Intel Xeon).", "r²SCAN single point (9 atoms, 48 k-points, spin-polarised): 6 s on 4 vCPUs (AMD EPYC).", "r²SCAN single point, 19 runs (spin-polarised): from 7 s (18 atoms, 120 k-points, light settings) to 27 s (18 atoms, 96 k-points) on 16 vCPUs (AMD EPYC), summing to 4.3 min.", "r²SCAN relaxation, 3 runs (spin-polarised): from 17 s (18 atoms, 48 k-points, 6 steps) to 24 s (18 atoms, 60 k-points, 5 steps) on 16 vCPUs (AMD EPYC), summing to 63 s.", "r²SCAN single point with band energies, 3 runs (18 atoms, 96 k-points, spin-polarised): from 16 s (bands at 11 k-points) to 39 s (bands at 109 k-points) on 16 vCPUs (AMD EPYC), summing to 76 s.", "Together these used 1.8 vCPU-hours."]}}